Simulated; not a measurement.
{"formula": "La4SiPS2", "space_group": "P2/m", "property": "plasma frequency and Fermi velocity", "method": {"name": "r²SCAN+rVV10", "program": "The DFT code and BoltzTraP2 26.3.1", "known_error": "In our tests on 28 metals, its plasma frequencies missed the measured ones by 13% in the median and were mostly too high, most of all in the magnets Fe and FeSn, at 1.7 and 2.6 times the measured."}, "notes": ["BoltzTraP2 interpolated the bands from 2006 irreducible k-points. The sums over the Fermi surface are at 300 K, without spin–orbit coupling. The plasma frequency is Drude's, unscreened. All electrons are taken to have one mean free path λ, which isn't calculated. Correlations that make electrons heavier are left out."], "values": {"plasma_frequency_eV": 3.29, "rms_fermi_velocity_1e5_m_per_s": 6.44, "resistivity_times_mean_free_path_1e-16_ohm_m2": 29.3, "lowest_plasma_frequency_eV": 3.27, "highest_plasma_frequency_eV": 3.32, "resistivity_times_mean_free_path_along_best_axis_1e-16_ohm_m2": 28.8, "resistivity_times_mean_free_path_along_worst_axis_1e-16_ohm_m2": 30.0}, "structure": {"cell": {"a": 7.355, "b": 4.266, "c": 7.387, "beta": 109.62}, "sites": [["La", "2m", 0.2445, 0, 0.7478], ["La", "2n", 0.2479, 0.5, 0.2505], ["Si", "1a", 0, 0, 0], ["P", "1f", 0, 0.5, 0.5], ["S", "1e", 0.5, 0.5, 0], ["S", "1g", 0.5, 0, 0.5]], "relaxed_in": "r²SCAN+rVV10", "starting_structure": "a calculated one from the Alexandria database"}, "ground_state": {"method": "r²SCAN+rVV10", "program": "dft", "energy_above_hull_meV_per_atom": 24, "magnetic_order": "none"}, "notes_on_the_results": {"notes": ["The plasma frequency is 3.32 eV at 18° from c and 3.27 across that direction, with a root mean square of 3.29. On their own k-mesh, these sums have 0.27 states per eV and atom at the Fermi level.", "The resistivity times λ is 28.8 × 10⁻¹⁶ Ω m² along b, 29.2 at 4° from the normal to the ab plane and 30.0 at 4° from a, with a harmonic mean of 29.3."]}, "run_times": {"this_property": ["r²SCAN+rVV10 single point with band energies, 7 runs (8 atoms, 224 k-points): from 10 s (bands at 100 k-points) to 38 s (bands at 2,006 k-points) on 16 vCPUs (AMD EPYC), summing to 2.1 min.", "BoltzTraP2, band interpolation and Boltzmann transport, 4 runs (8 atoms, 3 bands): from 2 s (100 irreducible k-points) to 20 s (2,006 irreducible k-points) on 4 vCPUs (AMD EPYC), summing to 30 s.", "Together these used 36 vCPU-minutes."]}}